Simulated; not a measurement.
{"formula": "Hf3Co2Ru", "space_group": "P4/mmm", "property": "Mössbauer parameters", "of": {"nucleus": "99Ru"}, "method": {"name": "r²SCAN", "program": "dft", "known_error": "In our tests its isomer shifts missed 11 measured ones by 0.06 mm/s on average, of a range of 1.9."}, "notes": ["The parameters are for atoms at rest. Velocities are for the γ ray of 89.4 keV. The coupling is eQVzz, for the excited level's tabulated quadrupole moment Q of +231 mb (Stone, IAEA, INDC(NDS)-0833, 2021).", "The hyperfine field rests on the calculated magnetic order, leaves out its orbital and dipolar parts, which can be as large, and isn't given as a value. In our tests on two oxides, with parallel spins, it was 0.9 and 2.9 times the measured one.", "The isomer shift is against Ru metal, from the density at the nucleus by a straight line that is fitted to the measured shifts of 11 sites. Four of those are complex ions, which we calculated in salts of our own choice. We haven't compared this nucleus's calculated couplings with measured ones.", "Spin–orbit coupling is left out, which can move the gradients at and beside Hf. In our tests it moved some heavy elements' by next to nothing, and Bi's in Bi₂Se₃ by over half.", "The gradients are those of the magnetic state, whose order, uneven filling of the orbitals or slight distortion can give a site a gradient or an asymmetry that the structure's symmetry forbids.", "The remaining notes are on the crystal's structure and ground state.", "r²SCAN puts the magnetic metals Cr, Fe and Co too low in energy beside many of their compounds, so one that has been made can seem unstable, most of all where that element is among its competing phases.", "r²SCAN can give a metal moments that are too large, or that the real one lacks, and can choose the wrong order."], "structure": {"cell": {"a": 3.187, "c": 9.604}, "sites": [["Hf", "1a", 0, 0, 0], ["Hf", "2g", 0, 0, 0.3297], ["Co", "2h", 0.5, 0.5, 0.1661], ["Ru", "1d", 0.5, 0.5, 0.5]], "relaxed_in": "r²SCAN", "starting_structure": "a calculated one from the Alexandria database"}, "values": {"sites": {"Ru": {"isomer_shift_mm_per_s": -0.03, "quadrupole_coupling_mm_per_s": 0.01, "Vzz_1e21_V_per_m2": 0.193, "asymmetry": 0, "Vzz_axis": "along c", "contact_hyperfine_field_T": null}}}, "ground_state": {"method": "r²SCAN", "program": "dft", "energy_above_hull_meV_per_atom": 11, "magnetic_order": "ferromagnetic"}, "notes_on_the_results": {"notes": ["At Ru the calculation gives a contact hyperfine field of +2.6 T, counted as positive along the crystal's net spin moment.", "By Löwdin's projections, Ru's d orbitals hold 7.41 electrons, and dxy + dx²−y² − (dxz + dyz)/2 − dz² is +0.01, with z along the axis of Vzz. These counts move charge from anions to cations, so they compare only between sites with like neighbours, and to about 0.03 electron. A positive imbalance makes Vzz more positive, but uneven p orbitals, which aren't counted, often outweigh it."]}, "run_times": {"this_property": ["r²SCAN single point with electric field gradients, 2 runs (6 atoms, spin-polarised): 33 s (1,960 k-points) and 63 s (3,888 k-points) on 16 vCPUs (AMD EPYC).", "r²SCAN single point (6 atoms, 968 k-points, spin-polarised): 73 s on 4 vCPUs (AMD EPYC).", "Together these used 30 vCPU-minutes."]}}